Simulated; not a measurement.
{"subject": "Diffusion of Ti along the Σ7 (321)[-111] symmetric tilt boundary of Mo (bcc)", "series": ["Solutes and the host's own atoms diffusing along the Σ7 (321)[-111] symmetric tilt boundary of Mo (bcc), in which the moving element changes", "Diffusion of Ti along grain boundaries of Mo (bcc), in which the boundary changes", "Diffusion of Ti along the Σ7 (321)[-111] symmetric tilt boundary of metals, in which the host changes"], "method": "Plane-wave PAW r²SCAN in our DFT code, at a cutoff of 450 eV, with no spin–orbit coupling, zero-point energy, tunnelling or entropy. The periodic cell has 150 sites and one defect, 9.3 Å from its images. Its size is fixed, as are the atoms at its second boundary, 12.9 Å away. The perfect crystal's cell has 128 sites, and meshes that are about as dense. A learned potential proposed the defect's forms and the hops between them, some of several atoms at once, within about 4.5 Å of the boundary. An optimiser of ours then relaxed on r²SCAN's forces the forms that might be lowest, and the forms and saddles of the lowest routes, aiming at 0.03 eV/Å, on 4 k-points and with a Gaussian smearing of 0.25 eV. Those runs had no spin. It passed by those of the host's hops that the potential, corrected by the case's DFT results, put about 0.3 eV or more under their route's top. Hops in which atoms pass from site to site in a ring round the cell were left out. Each relaxed hop was traced from end to end, in steps that move no atom by more than about 1 Å, so a short one may have no points but its ends and its top. No frequencies were calculated. Each energy is a single point on 26 k-points, with a search for lower electronic states, extrapolated from a smearing of 0.15 eV. There the program solves a few k-points and interpolates to the rest, and the search's trials take a coarser mesh. The other methods are such single points on r²SCAN's deciding structures, on 26 k-points, scaled to their own volume of Mo: PBEsol (330 eV, lengths × 0.9932) and RPBE (330 eV, lengths × 1.008). Lengths, charges and moments are r²SCAN's. A route is a chain of hops that carries Ti on without end, at least partly along the named direction, and its migration barrier is its highest point over that defect's lowest form. A guest and its vacancy or extra atom travel together, within about half the cell's width, so routes on which they part are left out. Each activation energy counts from the lowest state in its own cell, so where the boundary binds the mover it can have a higher one than the crystal and still carry more. An activation energy adds the cost of forming that defect from the lowest state of Ti in the same cell, with the host's atoms taken from or given to the perfect crystal.", "known_errors": "In random cases without a gap, a second search, twice as hard and on another potential, changed the easiest direction's value by 0.03 eV on average (2% of the mean value), and by over 0.1 eV in 4 of 32, and the other direction's by 0.02 eV on average (1% of the mean value), and by over 0.1 eV in 3 of 32. In tests, mostly of metals' grain boundaries, a new search in a cell of about twice the area changed the easiest direction's value by 0.15 eV on average (8% of the mean value), and by over 0.1 eV in 7 of 12, and the other direction's by 0.13 eV on average (6% of the mean value), and by over 0.1 eV in 3 of 11. One ordered boundary or interface at 0 K isn't a real one, which is more disordered and has many routes.", "lab_check": "This sort missed its lab check, of activation energies in metals. Differences between guests in one metal were off by 0.41 eV, or 148% of their measured size. Differences between metals' self-diffusion were off by 0.50 eV, or 54% of their measured size. Most guests' measurements are of the triple product, which includes segregation, and were compared with the route's top over the guest in the perfect crystal. The median of three of our higher-energy boundaries stood for a polycrystal. Each was taken in its easiest direction, though a real polycrystal needs the harder ones too.", "clean_boundary": {"method": "r²SCAN", "crystal": "bcc", "sigma": 7, "disorientation_deg": 38.21, "energy_J_m2": 1.988, "excess_volume_A": 0.24, "work_of_separation_J_m2": 4.53, "roomiest_hole_radius_A": 2.08, "roomiest_hole_radius_in_the_bulk_A": 1.76, "repeat_in_coincidence_cells": 1, "found_by": "A search of 2,444 trials on interatomic potentials, ranked by the learned PET-MAD, varied the grains' slide, the boundary's number of atoms and its repeat, at the crystal's composition. r²SCAN relaxed the lowest candidates, and this is the lowest of those that ended soundly, or the simplest that ties with it."}, "doubts": ["Some of these results are doubtful; see the notes after them."], "in_the_perfect_crystal": [{"defect": "Ti on a site", "searched": {"PET-MAD": {"starts": 5, "forms": 1}, "r²SCAN": {"forms": 1}}, "forms": [{"form": "A", "Ti": {"neighbours_A": {"Mo": [2.74, 2.74, 2.74, 2.74, 2.74, 2.74, 2.74, 2.74, 3.14, 3.14, 3.14, 3.14, 3.14, 3.14]}, "next_atom_beyond_those_A": 4.46, "Voronoi_volume_A3": 15.8, "from_the_nearest_Mo_site_A": 0.0, "Bader_charge_e": 1.2}, "over_the_lowest_form_eV": {"r²SCAN": 0.0}}], "lowest_form_over_the_lowest_state_of_Ti_here_eV": {"r²SCAN": 0.0, "PBEsol": 0.0, "RPBE": 0.0}}, {"defect": "Ti in place of Mo, with one Mo vacancy", "searched": {"PET-MAD": {"starts": 25, "forms": 8, "paths": 19}, "r²SCAN": {"forms": 7, "paths": 3}}, "forms": [{"form": "A", "Ti": {"neighbours_A": {"Mo": [2.74, 2.74, 2.74, 2.74, 2.74, 2.74, 2.75, 2.75, 3.14, 3.14, 3.14, 3.14, 3.15, 3.15]}, "next_atom_beyond_those_A": 4.46, "Voronoi_volume_A3": 15.8, "from_the_nearest_Mo_site_A": 0.0, "Bader_charge_e": 1.21}, "emptiest_Mo_site_before_it_was_emptied": {"neighbours_A": {"Mo": [2.73, 2.73, 2.73, 2.73, 2.73, 2.73, 2.73, 2.73, 3.15, 3.15, 3.15, 3.15, 3.15, 3.15]}, "next_atom_beyond_those_A": 4.46, "Voronoi_volume_A3": 15.6}, "nearest_atom_to_that_site_now_A": 2.71, "Ti_to_that_A": 6.86, "over_the_lowest_form_eV": {"r²SCAN": 0.0}}, {"form": "B", "Ti": {"neighbours_A": {"Mo": [2.74, 2.74, 2.74, 2.74, 2.74, 2.74, 2.74, 2.74, 3.14, 3.14, 3.14, 3.14, 3.17, 3.17]}, "next_atom_beyond_those_A": 4.46, "Voronoi_volume_A3": 15.8, "from_the_nearest_Mo_site_A": 0.0, "Bader_charge_e": 1.19}, "emptiest_Mo_site_before_it_was_emptied": {"neighbours_A": {"Mo": [2.73, 2.73, 2.73, 2.73, 2.73, 2.73, 2.73, 2.73, 3.15, 3.15, 3.15, 3.15, 3.15, 3.15]}, "next_atom_beyond_those_A": 4.46, "Voronoi_volume_A3": 15.6}, "nearest_atom_to_that_site_now_A": 2.71, "Ti_to_that_A": 6.3, "over_the_lowest_form_eV": {"r²SCAN": 0.02}}, {"form": "C", "Ti": {"neighbours_A": {"Mo": [2.74, 2.74, 2.74, 2.74, 2.74, 2.74, 2.75, 2.75, 3.13, 3.13, 3.13, 3.13, 3.15, 3.15]}, "next_atom_beyond_those_A": 4.45, "Voronoi_volume_A3": 15.8, "from_the_nearest_Mo_site_A": 0.01, "Bader_charge_e": 1.21}, "emptiest_Mo_site_before_it_was_emptied": {"neighbours_A": {"Mo": [2.73, 2.73, 2.73, 2.73, 2.73, 2.73, 2.73, 2.73, 3.15, 3.15, 3.15, 3.15, 3.15, 3.15]}, "next_atom_beyond_those_A": 4.46, "Voronoi_volume_A3": 15.6}, "nearest_atom_to_that_site_now_A": 2.7, "Ti_to_that_A": 4.45, "over_the_lowest_form_eV": {"r²SCAN": 0.05}}, {"form": "D", "Ti": {"neighbours_A": {"Mo": [2.72, 2.72, 2.72, 2.76, 2.76, 2.76, 2.82, 3.09, 3.09, 3.09, 3.18, 3.18, 3.18]}, "next_atom_beyond_those_A": 4.36, "Voronoi_volume_A3": 17.5, "from_the_nearest_Mo_site_A": 0.09, "Bader_charge_e": 1.21}, "emptiest_Mo_site_before_it_was_emptied": {"neighbours_A": {"Mo": [2.73, 2.73, 2.73, 2.73, 2.73, 2.73, 2.73, 2.73, 3.15, 3.15, 3.15, 3.15, 3.15, 3.15]}, "next_atom_beyond_those_A": 4.46, "Voronoi_volume_A3": 15.6}, "nearest_atom_to_that_site_now_A": 2.64, "Ti_to_that_A": 2.64, "over_the_lowest_form_eV": {"r²SCAN": 0.14}}], "lowest_form_over_the_lowest_state_of_Ti_here_eV": {"r²SCAN": 3.07, "PBEsol": 2.99, "RPBE": 2.77}, "main_hops": [{"hop": 1, "between_forms": ["D", "D"], "atoms_that_move_A": [["Ti", 2.55]], "Ti_at_the_top": {"neighbours_A": {"Mo": [2.69, 2.69, 2.69, 2.69, 2.69, 2.69]}, "next_atom_beyond_those_A": 3.38, "Voronoi_volume_A3": 19.6, "Bader_charge_e": 1.18}, "top_over_its_two_ends_eV": {"r²SCAN": [1.12, 1.12]}, "top_over_the_lowest_form_eV": {"r²SCAN": 1.26}}, {"hop": 2, "between_forms": ["C", "D"], "atoms_that_move_A": [["Mo", 2.68]], "Mo_at_the_top": {"neighbours_A": {"Mo": [2.65, 2.65, 2.66, 2.69, 2.69, 2.7]}, "next_atom_beyond_those_A": 3.22, "Voronoi_volume_A3": 19.3, "Bader_charge_e": 0.09}, "top_over_its_two_ends_eV": {"r²SCAN": [1.44, 1.35]}, "top_over_the_lowest_form_eV": {"r²SCAN": 1.49}}], "lowest_route_in_any_direction": {"hops_in_a_repeat": 7, "repeat_A": 2.74, "highest_hop": 2, "migration_barrier_eV": {"r²SCAN": 1.49, "PBEsol": 1.4, "RPBE": 1.32}}}, {"defect": "Ti as an interstitial, or on a site beside an interstitial Mo atom", "not_calculated": "The learned potential put this defect's forms, and any routes that it found, over 1 eV above another's."}], "at_the_boundary": [{"defect": "Ti on a site", "searched": {"PET-MAD": {"starts": 26, "forms": 10}, "r²SCAN": {"forms": 4}}, "forms": [{"form": "A", "Ti": {"height_A": 0.83, "neighbours_A": {"Mo": [2.74, 2.75, 2.79, 2.82, 2.84, 2.97, 2.99, 3.06, 3.2, 3.21, 3.33, 3.35, 3.36]}, "next_atom_beyond_those_A": 3.53, "Voronoi_volume_A3": 18.6, "from_the_nearest_Mo_site_A": 0.14, "Bader_charge_e": 1.22}, "over_the_lowest_form_eV": {"r²SCAN": 0.0}}, {"form": "B", "Ti": {"height_A": 4.16, "neighbours_A": {"Mo": [2.58, 2.71, 2.73, 2.74, 2.74, 2.75, 2.78, 2.83, 3.04, 3.12, 3.12, 3.15, 3.17, 3.22]}, "next_atom_beyond_those_A": 4.34, "Voronoi_volume_A3": 15.6, "from_the_nearest_Mo_site_A": 0.01, "Bader_charge_e": 1.2}, "over_the_lowest_form_eV": {"r²SCAN": 0.01}}], "lowest_form_over_the_lowest_state_of_Ti_here_eV": {"r²SCAN": 0.0, "PBEsol": 0.0, "RPBE": 0.0}}, {"defect": "Ti in place of Mo, with one Mo vacancy", "searched": {"PET-MAD": {"starts": 292, "forms": 289, "paths": 647}, "r²SCAN": {"forms": 37, "paths": 22, "further_tops_looked_at": 24}}, "forms": [{"form": "A", "Ti": {"height_A": 0.7, "neighbours_A": {"Mo": [2.75, 2.81, 2.85, 2.95, 2.97, 2.99, 3.07, 3.14, 3.21, 3.27, 3.32, 3.33, 3.47, 3.55, 3.57]}, "next_atom_beyond_those_A": 4.14, "Voronoi_volume_A3": 20.0, "from_the_nearest_Mo_site_A": 0.33, "Bader_charge_e": 1.24}, "emptiest_Mo_site_before_it_was_emptied": {"height_A": 0.54, "neighbours_A": {"Mo": [2.5, 2.57, 2.64, 2.73, 2.73, 2.73, 2.77, 2.94, 3.05, 3.05, 3.09, 3.14]}, "next_atom_beyond_those_A": 3.86, "Voronoi_volume_A3": 15.5}, "nearest_atom_to_that_site_now_A": 2.24, "Ti_to_that_A": 2.48, "over_the_lowest_form_eV": {"r²SCAN": 0.0}}, {"form": "B", "Ti": {"height_A": 0.75, "neighbours_A": {"Mo": [2.73, 2.77, 2.79, 2.82, 2.89, 2.99, 3.03, 3.05, 3.19, 3.22, 3.23, 3.37, 3.39, 3.42]}, "next_atom_beyond_those_A": 3.58, "Voronoi_volume_A3": 18.6, "from_the_nearest_Mo_site_A": 0.25, "Bader_charge_e": 1.24}, "emptiest_Mo_site_before_it_was_emptied": {"height_A": 0.54, "neighbours_A": {"Mo": [2.5, 2.57, 2.64, 2.73, 2.73, 2.73, 2.77, 2.94, 3.05, 3.05, 3.09, 3.14]}, "next_atom_beyond_those_A": 3.86, "Voronoi_volume_A3": 15.5}, "nearest_atom_to_that_site_now_A": 2.22, "Ti_to_that_A": 4.36, "over_the_lowest_form_eV": {"r²SCAN": 0.04}}, {"form": "C", "Ti": {"height_A": 0.04, "neighbours_A": {"Mo": [2.63, 2.69, 2.78, 2.85, 2.93, 2.96, 2.98, 3.0, 3.08, 3.22, 3.31]}, "next_atom_beyond_those_A": 3.5, "Voronoi_volume_A3": 19.4, "from_the_nearest_Mo_site_A": 0.65, "Bader_charge_e": 1.18}, "emptiest_Mo_site_before_it_was_emptied": {"height_A": 1.78, "neighbours_A": {"Mo": [2.5, 2.59, 2.65, 2.7, 2.73, 2.73, 2.76, 2.94, 3.05, 3.05, 3.1, 3.24]}, "next_atom_beyond_those_A": 3.7, "Voronoi_volume_A3": 15.7}, "nearest_atom_to_that_site_now_A": 1.88, "Ti_to_that_A": 1.88, "over_the_lowest_form_eV": {"r²SCAN": 0.35}}, {"form": "D", "Ti": {"height_A": 0.53, "neighbours_A": {"Mo": [2.43, 2.52, 2.68, 2.74, 2.81, 2.84, 2.97, 2.97, 2.97, 3.01, 3.08]}, "next_atom_beyond_those_A": 3.88, "Voronoi_volume_A3": 16.5, "from_the_nearest_Mo_site_A": 0.14, "Bader_charge_e": 1.03}, "emptiest_Mo_site_before_it_was_emptied": {"height_A": 0.54, "neighbours_A": {"Mo": [2.5, 2.57, 2.64, 2.73, 2.73, 2.73, 2.77, 2.94, 3.05, 3.05, 3.09, 3.14]}, "next_atom_beyond_those_A": 3.86, "Voronoi_volume_A3": 15.5}, "nearest_atom_to_that_site_now_A": 2.18, "Ti_to_that_A": 2.6, "over_the_lowest_form_eV": {"r²SCAN": 0.45}}, {"form": "E", "Ti": {"height_A": 0.54, "neighbours_A": {"Mo": [2.5, 2.58, 2.65, 2.68, 2.76, 2.77, 2.81, 2.89, 3.07, 3.12, 3.18]}, "next_atom_beyond_those_A": 3.83, "Voronoi_volume_A3": 16.2, "from_the_nearest_Mo_site_A": 0.08, "Bader_charge_e": 1.01}, "emptiest_Mo_site_before_it_was_emptied": {"height_A": 0.54, "neighbours_A": {"Mo": [2.5, 2.57, 2.64, 2.73, 2.73, 2.73, 2.77, 2.94, 3.05, 3.05, 3.09, 3.14]}, "next_atom_beyond_those_A": 3.86, "Voronoi_volume_A3": 15.5}, "nearest_atom_to_that_site_now_A": 2.26, "Ti_to_that_A": 2.65, "over_the_lowest_form_eV": {"r²SCAN": 0.51}}, {"form": "F", "Ti": {"height_A": 0.45, "neighbours_A": {"Mo": [2.45, 2.61, 2.68, 2.68, 2.73, 2.73, 2.8, 3.0, 3.08, 3.11, 3.13]}, "next_atom_beyond_those_A": 3.64, "Voronoi_volume_A3": 16.1, "from_the_nearest_Mo_site_A": 0.11, "Bader_charge_e": 0.99}, "emptiest_Mo_site_before_it_was_emptied": {"height_A": 1.78, "neighbours_A": {"Mo": [2.5, 2.59, 2.65, 2.7, 2.73, 2.73, 2.76, 2.94, 3.05, 3.05, 3.1, 3.24]}, "next_atom_beyond_those_A": 3.7, "Voronoi_volume_A3": 15.7}, "nearest_atom_to_that_site_now_A": 2.21, "Ti_to_that_A": 2.86, "over_the_lowest_form_eV": {"r²SCAN": 0.61}}, {"form": "G", "Ti": {"height_A": 1.76, "neighbours_A": {"Mo": [2.54, 2.59, 2.67, 2.72, 2.74, 2.75, 2.81, 2.88, 3.04, 3.05, 3.09]}, "next_atom_beyond_those_A": 3.25, "Voronoi_volume_A3": 15.8, "from_the_nearest_Mo_site_A": 0.09, "Bader_charge_e": 1.11}, "emptiest_Mo_site_before_it_was_emptied": {"height_A": 0.75, "neighbours_A": {"Mo": [2.69, 2.73, 2.73, 2.76, 2.76, 2.77, 2.79, 2.81, 3.14, 3.14, 3.14, 3.21, 3.24]}, "next_atom_beyond_those_A": 3.9, "Voronoi_volume_A3": 16.4}, "nearest_atom_to_that_site_now_A": 2.57, "Ti_to_that_A": 5.14, "over_the_lowest_form_eV": {"r²SCAN": 1.33}}, {"form": "H", "Ti": {"height_A": 0.77, "neighbours_A": {"Mo": [2.63, 2.78, 2.8, 2.84, 2.84, 2.93, 2.95, 3.0, 3.01, 3.1, 3.21]}, "next_atom_beyond_those_A": 3.42, "Voronoi_volume_A3": 18.9, "from_the_nearest_Mo_site_A": 0.24, "Bader_charge_e": 1.17}, "emptiest_Mo_site_before_it_was_emptied": {"height_A": 0.75, "neighbours_A": {"Mo": [2.69, 2.73, 2.73, 2.76, 2.76, 2.77, 2.79, 2.81, 3.14, 3.14, 3.14, 3.21, 3.24]}, "next_atom_beyond_those_A": 3.9, "Voronoi_volume_A3": 16.4}, "nearest_atom_to_that_site_now_A": 2.49, "Ti_to_that_A": 2.49, "over_the_lowest_form_eV": {"r²SCAN": 1.34}}, {"form": "I", "Ti": {"height_A": 0.75, "neighbours_A": {"Mo": [2.7, 2.75, 2.75, 2.79, 2.82, 2.84, 2.88, 3.02, 3.17, 3.19, 3.21, 3.3]}, "next_atom_beyond_those_A": 3.72, "Voronoi_volume_A3": 18.8, "from_the_nearest_Mo_site_A": 0.13, "Bader_charge_e": 1.17}, "emptiest_Mo_site_before_it_was_emptied": {"height_A": 0.75, "neighbours_A": {"Mo": [2.69, 2.73, 2.73, 2.76, 2.76, 2.77, 2.79, 2.81, 3.14, 3.14, 3.14, 3.21, 3.24]}, "next_atom_beyond_those_A": 3.9, "Voronoi_volume_A3": 16.4}, "nearest_atom_to_that_site_now_A": 2.6, "Ti_to_that_A": 2.6, "over_the_lowest_form_eV": {"r²SCAN": 1.4}}, {"form": "J", "Ti": {"height_A": 1.77, "neighbours_A": {"Mo": [2.53, 2.59, 2.69, 2.71, 2.75, 2.76, 2.8, 2.91, 3.04, 3.09]}, "next_atom_beyond_those_A": 3.29, "Voronoi_volume_A3": 16.7, "from_the_nearest_Mo_site_A": 0.09, "Bader_charge_e": 1.05}, "emptiest_Mo_site_before_it_was_emptied": {"height_A": 2.34, "neighbours_A": {"Mo": [2.65, 2.69, 2.72, 2.73, 2.73, 2.81, 2.83, 3.05, 3.14, 3.15, 3.2, 3.25]}, "next_atom_beyond_those_A": 3.42, "Voronoi_volume_A3": 17.1}, "nearest_atom_to_that_site_now_A": 2.47, "Ti_to_that_A": 2.97, "over_the_lowest_form_eV": {"r²SCAN": 1.67}}], "lowest_form_over_the_lowest_state_of_Ti_here_eV": {"r²SCAN": 1.47, "PBEsol": 1.47, "RPBE": 1.36}, "main_hops": [{"hop": 1, "between_forms": ["D", "E"], "atoms_that_move_A": [["Ti", 2.52]], "Ti_at_the_top": {"height_A": 0.54, "neighbours_A": {"Mo": [2.39, 2.49, 2.63, 2.64, 2.73]}, "next_atom_beyond_those_A": 3.04, "Voronoi_volume_A3": 18.5, "Bader_charge_e": 0.95}, "top_over_its_two_ends_eV": {"r²SCAN": [1.05, 0.99]}, "top_over_the_lowest_form_eV": {"r²SCAN": 1.5}}, {"hop": 2, "between_forms": ["C", "F"], "atoms_that_move_A": [["Mo", 2.75]], "Mo_at_the_top": {"height_A": 1.76, "neighbours_A": {"Ti": [2.38], "Mo": [2.48, 2.57, 2.69, 2.74, 2.9]}, "next_atom_beyond_those_A": 3.17, "Voronoi_volume_A3": 18.0, "Bader_charge_e": -0.2}, "top_over_its_two_ends_eV": {"r²SCAN": [1.31, 1.04]}, "top_over_the_lowest_form_eV": {"r²SCAN": 1.65}}, {"hop": 3, "between_forms": ["H", "I"], "atoms_that_move_A": [["Ti", 2.36]], "Ti_at_the_top": {"height_A": 0.67, "neighbours_A": {"Mo": [2.62, 2.68, 2.73, 2.74, 2.91, 2.93, 3.05, 3.15, 3.31]}, "next_atom_beyond_those_A": 3.49, "Voronoi_volume_A3": 20.2, "Bader_charge_e": 1.15}, "top_over_its_two_ends_eV": {"r²SCAN": [0.39, 0.33]}, "top_over_the_lowest_form_eV": {"r²SCAN": 1.73}}, {"hop": 4, "between_forms": ["one that isn't listed", "one that isn't listed"], "atoms_that_move_A": [["Mo", 2.48]], "Mo_at_the_top": {"height_A": 1.48, "neighbours_A": {"Mo": [2.63, 2.66, 2.82, 2.83, 2.9, 2.93, 3.21], "Ti": [2.92]}, "next_atom_beyond_those_A": 3.49, "Voronoi_volume_A3": 20.4, "Bader_charge_e": -0.03}, "top_over_the_lowest_form_eV": {"r²SCAN": 2.01}}, {"hop": 5, "between_forms": ["one that isn't listed", "G"], "atoms_that_move_A": [["Mo", 2.72]], "Mo_at_the_top": {"height_A": 0.67, "neighbours_A": {"Mo": [2.6, 2.63, 2.66, 2.73, 2.91, 2.99, 3.02, 3.09]}, "next_atom_beyond_those_A": 3.28, "Voronoi_volume_A3": 19.6, "Bader_charge_e": 0.06}, "top_over_the_lowest_form_eV": {"r²SCAN": 2.04}}, {"hop": 6, "between_forms": ["G", "J"], "atoms_that_move_A": [["Mo", 2.49]], "Mo_at_the_top": {"height_A": 1.24, "neighbours_A": {"Mo": [2.63, 2.65, 2.74, 2.81, 2.86, 2.88]}, "next_atom_beyond_those_A": 3.23, "Voronoi_volume_A3": 20.3, "Bader_charge_e": 0.05}, "top_over_its_two_ends_eV": {"r²SCAN": [0.72, 0.38]}, "top_over_the_lowest_form_eV": {"r²SCAN": 2.05}}], "lowest_route_along_[-111]": {"hops_in_a_repeat": 5, "repeat_A": {"[-111]": 2.73, "[1-45]": 0.0}, "highest_hop": 2, "migration_barrier_eV": {"r²SCAN": 1.65, "PBEsol": 1.53, "RPBE": 1.55}}, "lowest_route_along_[1-45]": {"hops_in_a_repeat": 24, "repeat_A": {"[-111]": 3.64, "[1-45]": 6.81}, "highest_hop": 6, "migration_barrier_eV": {"r²SCAN": 2.05, "PBEsol": 1.98, "RPBE": 1.89}}}, {"defect": "Ti as an interstitial, or on a site beside an interstitial Mo atom", "searched": {"PET-MAD": {"starts": 221, "forms": 43, "paths": 493}, "r²SCAN": {"forms": 37, "paths": 8, "further_tops_looked_at": 10}}, "forms": [{"form": "A", "Ti": {"height_A": 0.92, "neighbours_A": {"Mo": [2.75, 2.76, 2.78, 2.84, 2.91, 2.95, 3.02, 3.09, 3.1, 3.19, 3.24, 3.31, 3.41]}, "next_atom_beyond_those_A": 3.54, "Voronoi_volume_A3": 18.8, "from_the_nearest_Mo_site_A": 0.06, "Bader_charge_e": 1.23}, "Mo_atom_farthest_off_a_site": {"height_A": 0.61, "neighbours_A": {"Mo": [2.28, 2.4, 2.51, 2.65, 2.67, 2.74, 2.92]}, "next_atom_beyond_those_A": 2.95, "Voronoi_volume_A3": 14.8, "from_the_nearest_Mo_site_A": 1.63}, "Ti_to_that_A": 3.09, "host_atoms_well_off_their_sites": 1, "over_the_lowest_form_eV": {"r²SCAN": 0.0}}, {"form": "B", "Ti": {"height_A": 0.76, "neighbours_A": {"Mo": [2.73, 2.78, 2.79, 2.84, 2.84, 2.89, 2.91, 2.92, 3.03, 3.12, 3.16, 3.17, 3.3, 3.41]}, "next_atom_beyond_those_A": 3.89, "Voronoi_volume_A3": 17.5, "from_the_nearest_Mo_site_A": 0.12, "Bader_charge_e": 1.22}, "Mo_atom_farthest_off_a_site": {"height_A": 0.62, "neighbours_A": {"Mo": [2.29, 2.4, 2.52, 2.67, 2.68, 2.73, 2.86]}, "next_atom_beyond_those_A": 2.96, "Voronoi_volume_A3": 14.9, "from_the_nearest_Mo_site_A": 1.64}, "Ti_to_that_A": 3.03, "host_atoms_well_off_their_sites": 1, "over_the_lowest_form_eV": {"r²SCAN": 0.03}}, {"form": "C", "Ti": {"height_A": 0.92, "neighbours_A": {"Mo": [2.73, 2.73, 2.77, 2.84, 2.88, 2.96, 2.97, 3.15, 3.15, 3.19, 3.3, 3.31]}, "next_atom_beyond_those_A": 3.44, "Voronoi_volume_A3": 18.7, "from_the_nearest_Mo_site_A": 0.11, "Bader_charge_e": 1.21}, "Mo_atom_farthest_off_a_site": {"height_A": 0.6, "neighbours_A": {"Mo": [2.27, 2.42, 2.5, 2.67, 2.68, 2.7, 2.84]}, "next_atom_beyond_those_A": 2.97, "Voronoi_volume_A3": 14.8, "from_the_nearest_Mo_site_A": 1.63}, "Ti_to_that_A": 3.31, "host_atoms_well_off_their_sites": 1, "over_the_lowest_form_eV": {"r²SCAN": 0.03}}, {"form": "D", "Ti": {"height_A": 0.61, "neighbours_A": {"Mo": [2.24, 2.37, 2.53, 2.64, 2.68, 2.75, 2.88]}, "next_atom_beyond_those_A": 2.93, "Voronoi_volume_A3": 14.6, "from_the_nearest_Mo_site_A": 1.63, "Bader_charge_e": 0.87}, "over_the_lowest_form_eV": {"r²SCAN": 0.15}}, {"form": "E", "Ti": {"height_A": 0.56, "neighbours_A": {"Mo": [2.23, 2.44, 2.49, 2.66, 2.71, 2.71, 2.85]}, "next_atom_beyond_those_A": 3.01, "Voronoi_volume_A3": 14.4, "from_the_nearest_Mo_site_A": 1.58, "Bader_charge_e": 0.87}, "over_the_lowest_form_eV": {"r²SCAN": 0.28}}, {"form": "F", "Ti": {"height_A": 1.79, "neighbours_A": {"Mo": [2.53, 2.62, 2.7, 2.71, 2.72, 2.74, 2.77, 2.96, 3.04, 3.06, 3.1, 3.27]}, "next_atom_beyond_those_A": 3.76, "Voronoi_volume_A3": 16.1, "from_the_nearest_Mo_site_A": 0.03, "Bader_charge_e": 1.11}, "Mo_atom_farthest_off_a_site": {"height_A": 0.61, "neighbours_A": {"Mo": [2.29, 2.42, 2.5, 2.67, 2.67, 2.7, 2.82]}, "next_atom_beyond_those_A": 2.97, "Voronoi_volume_A3": 14.8, "from_the_nearest_Mo_site_A": 1.64}, "Ti_to_that_A": 4.09, "host_atoms_well_off_their_sites": 1, "over_the_lowest_form_eV": {"r²SCAN": 0.29}}], "lowest_form_over_the_lowest_state_of_Ti_here_eV": {"r²SCAN": 1.68, "PBEsol": 1.67, "RPBE": 1.57}, "main_hops": [{"hop": 1, "between_forms": ["E", "D"], "atoms_that_move_A": [["Ti", 2.59]], "Ti_at_the_top": {"height_A": 0.59, "neighbours_A": {"Mo": [2.34, 2.42, 2.52, 2.53, 2.55, 2.6]}, "next_atom_beyond_those_A": 2.88, "Voronoi_volume_A3": 14.9, "Bader_charge_e": 0.82}, "top_over_its_two_ends_eV": {"r²SCAN": [0.47, 0.59]}, "top_over_the_lowest_form_eV": {"r²SCAN": 0.75}}, {"hop": 2, "between_forms": ["D", "one that isn't listed"], "atoms_that_move_A": [["Ti", 3.02], ["Mo", 2.65]], "Ti_at_the_top": {"height_A": 0.46, "neighbours_A": {"Mo": [2.22, 2.27]}, "next_atom_beyond_those_A": 2.58, "Voronoi_volume_A3": 14.7, "Bader_charge_e": 0.89}, "top_over_the_lowest_form_eV": {"r²SCAN": 2.63}}, {"hop": 3, "between_forms": ["F", "D"], "atoms_that_move_A": [["Mo", 2.75], ["Ti", 2.38], ["Mo", 2.35]], "Ti_at_the_top": {"height_A": 0.97, "neighbours_A": {"Mo": [2.46, 2.49, 2.52, 2.52, 2.57, 2.79, 2.89, 3.0, 3.0]}, "next_atom_beyond_those_A": 3.1, "Voronoi_volume_A3": 15.0, "Bader_charge_e": 0.95}, "top_over_its_two_ends_eV": {"r²SCAN": [2.39, 2.53]}, "top_over_the_lowest_form_eV": {"r²SCAN": 2.68}}], "lowest_route_along_[-111]": {"hops_in_a_repeat": 2, "repeat_A": {"[-111]": 2.73, "[1-45]": 0.0}, "highest_hop": 1, "migration_barrier_eV": {"r²SCAN": 0.75, "PBEsol": 0.7, "RPBE": 0.79}}, "lowest_route_along_[1-45]": {"hops_in_a_repeat": 4, "repeat_A": {"[-111]": 1.82, "[1-45]": 6.81}, "highest_hop": 3, "migration_barrier_eV": {"r²SCAN": 2.68, "PBEsol": 2.67, "RPBE": 2.63}}}], "result": {"in the perfect crystal": {"carried_in_r²SCAN_by": "Ti in place of Mo, with one Mo vacancy", "activation_energy_eV": {"r²SCAN": 4.56, "PBEsol": 4.38, "RPBE": 4.09}}, "along [-111]": {"carried_in_r²SCAN_by": "Ti as an interstitial, or on a site beside an interstitial Mo atom", "activation_energy_eV": {"r²SCAN": 2.43, "PBEsol": 2.37, "RPBE": 2.36}}, "along [1-45]": {"carried_in_r²SCAN_by": "Ti in place of Mo, with one Mo vacancy", "activation_energy_eV": {"r²SCAN": 3.53, "PBEsol": 3.45, "RPBE": 3.25}}, "segregation_energy_eV_negative_if_bound": {"r²SCAN": 0.02, "PBEsol": 0.04, "RPBE": 0.0}, "easiest_top_over_the_lowest_state_in_the_perfect_crystal_eV": {"r²SCAN": 2.45, "PBEsol": 2.41, "RPBE": 2.36}, "easiest_direction_less_the_perfect_crystal_eV": {"r²SCAN": -2.13, "PBEsol": -2.01, "RPBE": -1.73}, "agreement": "The methods agree on the sign. In r²SCAN, PBEsol and RPBE the activation energy is lower along the boundary. They span 0.40 eV, or 19% of the largest.", "with_the_segregation_energy_counted": {"about": "That difference plus the segregation energy is the change in the activation energy of the flux of Ti, while it's dilute and in equilibrium with the perfect crystal. A strongly bound one soon fills its sites, and then gains less.", "easiest_direction_less_the_perfect_crystal_eV": {"r²SCAN": -2.11, "PBEsol": -1.97, "RPBE": -1.73}, "agreement": "The methods agree on the sign. In r²SCAN, PBEsol and RPBE that flux has a lower activation energy along the boundary. They span 0.38 eV, or 18% of the largest."}, "second_code": "On the same structures and the relaxations' k-points, r²SCAN gives the easiest route a migration barrier of 0.72 eV in our DFT code and 0.71 eV in VASP, 1% apart.", "log10_rates": {"about": "The common logarithm of (kT/h) exp(−E/kT), per second, with that activation energy as E. The prefactor is assumed, and entropies and correlation are left out, so it may be off by a few powers of ten.", "at_100_C": {"easiest direction": {"r²SCAN": -19.9, "PBEsol": -19.1, "RPBE": -19.0, "spread": 0.9}, "perfect crystal": {"r²SCAN": -48.7, "PBEsol": -46.3, "RPBE": -42.3, "spread": 6.4}}, "at_400_C": {"easiest direction": {"r²SCAN": -5.0, "PBEsol": -4.6, "RPBE": -4.5, "spread": 0.5}, "perfect crystal": {"r²SCAN": -21.0, "PBEsol": -19.6, "RPBE": -17.5, "spread": 3.5}}}}, "structures": {"of": "Ti as an interstitial, or on a site beside an interstitial Mo atom, at the boundary, relaxed in r²SCAN", "cell_A": [[7.2764, 6.8065, 0.0], [-6.3669, 6.8065, 0.0], [0.0, 0.0, 25.7458]], "boundary_at_z_A": 12.87, "symbols": "Mo Mo Mo Mo Mo Mo Mo Mo Mo Mo Mo Mo Mo Mo Mo Mo Mo Mo Mo Mo Mo Mo Mo Mo Mo Mo Mo Mo Mo Mo Mo Mo Mo Mo Mo Mo Mo Mo Mo Mo Mo Mo Mo Mo Mo Mo Mo Mo Mo Mo Mo Mo Mo Mo Mo Mo Mo Mo Mo Mo Mo Mo Mo Mo Mo Mo Mo Mo Mo Mo Mo Mo Mo Mo Mo Mo Mo Mo Mo Mo Mo Mo Mo Mo Mo Mo Mo Mo Mo Mo Mo Mo Mo Mo Mo Mo Mo Mo Mo Mo Mo Mo Mo Mo Mo Mo Mo Mo Mo Mo Mo Mo Mo Mo Mo Mo Mo Mo Mo Mo Mo Mo Mo Mo Mo Mo Mo Mo Mo Mo Mo Mo Mo Mo Mo Mo Mo Mo Mo Mo Mo Mo Mo Mo Mo Mo Mo Mo Mo Mo Ti", "lowest_form_A": [[-1.8, 7.96, 0.54], [-2.78, 10.48, 0.94], [-3.6, 8.12, 23.96], [-3.68, 12.5, 25.0], [1.83, 1.16, 0.54], [0.86, 3.67, 0.94], [0.04, 1.31, 23.96], [-0.04, 5.7, 25.0], [0.92, 7.96, 0.54], [-0.05, 10.48, 0.94], [-0.87, 8.12, 23.96], [-0.95, 12.5, 25.0], [3.65, 7.96, 0.54], [2.68, 10.48, 0.94], [1.86, 8.12, 23.96], [1.78, 12.5, 25.0], [6.38, 7.96, 0.54], [5.41, 10.48, 0.94], [4.58, 8.12, 23.96], [4.51, 12.5, 25.0], [-3.64, 12.81, 2.02], [-3.65, 8.5, 2.88], [-1.82, 10.88, 3.61], [-2.74, 13.32, 4.51], [-2.73, 8.96, 5.34], [-3.63, 11.38, 6.15], [-3.64, 7.02, 7.0], [-1.82, 9.45, 7.88], [-2.71, 11.85, 8.67], [-2.73, 7.53, 9.52], [-3.59, 9.89, 10.5], [-1.84, 12.32, 11.09], [-1.75, 7.94, 12.13], [-3.7, 12.48, 13.42], [-2.68, 9.96, 13.83], [-1.83, 7.66, 14.97], [-1.84, 11.92, 15.79], [-3.67, 9.54, 16.55], [-2.73, 7.12, 17.46], [-2.73, 11.46, 18.28], [-1.83, 9.05, 19.1], [-1.83, 13.4, 19.96], [-3.64, 10.98, 20.82], [-2.73, 8.57, 21.6], [-2.74, 12.9, 22.46], [-1.83, 10.53, 23.43], [-0.0, 6.0, 2.02], [-0.01, 1.69, 2.87], [1.82, 4.08, 3.61], [0.9, 6.51, 4.5], [0.9, 2.15, 5.32], [0.01, 4.57, 6.14], [0.0, 0.2, 7.0], [1.84, 2.63, 7.84], [0.94, 5.05, 8.64], [0.93, 0.69, 9.51], [0.13, 3.07, 10.33], [1.81, 5.52, 11.07], [1.88, 1.09, 12.08], [-0.05, 5.7, 13.44], [-0.84, 1.12, 12.06], [1.8, 0.81, 14.96], [1.81, 5.12, 15.79], [0.02, 2.72, 16.64], [0.91, 0.3, 17.48], [0.91, 4.66, 18.3], [1.82, 2.24, 19.12], [1.81, 6.6, 19.96], [0.0, 4.17, 20.83], [0.91, 1.76, 21.6], [0.9, 6.1, 22.46], [1.81, 3.72, 23.43], [-0.92, 12.81, 2.03], [-0.92, 8.5, 2.88], [0.91, 10.88, 3.61], [-0.02, 13.32, 4.5], [-0.02, 8.96, 5.34], [-0.91, 11.38, 6.16], [-0.91, 7.02, 7.0], [0.9, 9.44, 7.88], [0.01, 11.85, 8.68], [0.02, 7.54, 9.53], [-0.89, 9.9, 10.51], [0.89, 12.31, 11.09], [1.0, 7.95, 12.11], [-0.94, 12.51, 13.42], [0.0, 9.97, 13.83], [0.88, 7.64, 14.93], [0.9, 11.93, 15.8], [-0.94, 9.55, 16.54], [0.0, 7.11, 17.45], [-0.0, 11.46, 18.28], [0.89, 9.04, 19.1], [0.9, 13.41, 19.96], [-0.91, 10.98, 20.82], [-0.01, 8.57, 21.59], [-0.01, 12.9, 22.46], [0.9, 10.53, 23.43], [1.81, 12.81, 2.02], [1.81, 8.5, 2.88], [3.64, 10.88, 3.6], [2.71, 13.32, 4.5], [2.71, 8.95, 5.33], [1.81, 11.38, 6.15], [1.82, 7.01, 7.01], [3.62, 9.43, 7.81], [2.72, 11.86, 8.64], [2.73, 7.5, 9.52], [1.82, 9.91, 10.47], [3.62, 12.33, 11.06], [3.71, 7.97, 12.1], [1.8, 12.49, 13.43], [2.72, 9.97, 13.9], [3.59, 7.6, 14.96], [3.6, 11.97, 15.86], [1.77, 9.54, 16.55], [2.71, 7.08, 17.45], [2.71, 11.47, 18.31], [3.61, 9.04, 19.14], [3.63, 13.41, 19.96], [1.81, 10.98, 20.83], [2.72, 8.57, 21.6], [2.72, 12.9, 22.46], [3.63, 10.53, 23.43], [4.54, 12.81, 2.03], [4.53, 8.5, 2.88], [6.37, 10.88, 3.6], [5.44, 13.32, 4.5], [5.45, 8.95, 5.32], [4.55, 11.38, 6.14], [4.55, 7.0, 7.0], [6.39, 9.43, 7.82], [5.47, 11.88, 8.6], [5.49, 7.48, 9.5], [4.51, 9.88, 10.16], [6.39, 12.42, 10.98], [5.54, 10.43, 12.26], [4.51, 12.56, 13.46], [5.35, 9.92, 14.47], [6.37, 7.57, 15.01], [6.37, 11.97, 15.86], [4.48, 9.51, 16.71], [5.45, 7.08, 17.47], [5.45, 11.48, 18.32], [6.37, 9.04, 19.13], [6.36, 13.41, 19.96], [4.55, 10.98, 20.83], [5.45, 8.57, 21.6], [5.45, 12.91, 22.46], [6.36, 10.53, 23.43], [0.91, 3.14, 13.79]], "top_of_the_easiest_route_A": [[-1.8, 7.96, 0.54], [-2.78, 10.48, 0.94], [-3.6, 8.12, 23.96], [-3.68, 12.5, 25.0], [1.83, 1.16, 0.54], [0.86, 3.67, 0.94], [0.04, 1.31, 23.96], [-0.04, 5.7, 25.0], [0.92, 7.96, 0.54], [-0.05, 10.48, 0.94], [-0.87, 8.12, 23.96], [-0.95, 12.5, 25.0], [3.65, 7.96, 0.54], [2.68, 10.48, 0.94], [1.86, 8.12, 23.96], [1.78, 12.5, 25.0], [6.38, 7.96, 0.54], [5.41, 10.48, 0.94], [4.58, 8.12, 23.96], [4.51, 12.5, 25.0], [-3.66, 12.81, 2.03], [-3.66, 8.5, 2.88], [-1.83, 10.89, 3.6], [-2.76, 13.33, 4.51], [-2.77, 8.96, 5.33], [-3.67, 11.39, 6.14], [-3.67, 7.02, 7.02], [-1.86, 9.44, 7.78], [-2.76, 11.88, 8.6], [-2.76, 7.51, 9.52], [-3.63, 9.91, 10.45], [-1.86, 12.5, 10.95], [-1.83, 7.83, 12.1], [-3.62, 12.44, 13.4], [-1.81, 7.57, 14.95], [-1.81, 11.93, 15.86], [-3.65, 9.52, 16.6], [-2.71, 7.08, 17.44], [-2.72, 11.46, 18.3], [-1.82, 9.03, 19.11], [-1.81, 13.4, 19.96], [-3.63, 10.98, 20.82], [-2.72, 8.56, 21.59], [-2.73, 12.9, 22.46], [-1.82, 10.53, 23.43], [-0.02, 6.0, 2.03], [-0.02, 1.7, 2.88], [1.8, 4.09, 3.61], [0.88, 6.52, 4.51], [0.87, 2.16, 5.35], [-0.03, 4.58, 6.17], [-0.02, 0.24, 7.01], [1.79, 2.65, 7.89], [0.89, 5.06, 8.67], [0.89, 0.72, 9.55], [-0.01, 3.1, 10.53], [1.79, 5.54, 11.06], [1.83, 1.12, 12.13], [0.01, 5.64, 13.4], [0.87, 3.14, 13.88], [1.82, 0.76, 14.95], [1.81, 5.13, 15.82], [-0.0, 2.73, 16.55], [0.92, 0.28, 17.45], [0.92, 4.65, 18.29], [1.82, 2.23, 19.11], [1.83, 6.59, 19.96], [0.01, 4.17, 20.82], [0.91, 1.76, 21.59], [0.91, 6.1, 22.46], [1.81, 3.72, 23.43], [-0.92, 12.82, 2.03], [-0.93, 8.5, 2.88], [0.9, 10.89, 3.61], [-0.03, 13.34, 4.51], [-0.03, 8.96, 5.32], [-0.93, 11.4, 6.13], [-0.94, 7.01, 7.0], [0.91, 9.45, 7.81], [-0.0, 11.92, 8.6], [-0.01, 7.47, 9.5], [-0.88, 9.88, 10.07], [0.82, 12.32, 11.06], [0.85, 7.98, 12.11], [-0.91, 12.55, 13.51], [0.17, 9.92, 14.15], [0.95, 7.55, 14.97], [0.93, 11.93, 15.84], [-0.89, 9.5, 16.62], [0.01, 7.09, 17.46], [0.02, 11.46, 18.3], [0.92, 9.03, 19.11], [0.92, 13.4, 19.96], [-0.9, 10.97, 20.83], [0.01, 8.56, 21.6], [0.0, 12.9, 22.46], [0.9, 10.53, 23.43], [1.8, 12.81, 2.03], [1.8, 8.5, 2.87], [3.63, 10.89, 3.61], [2.7, 13.33, 4.51], [2.7, 8.97, 5.33], [1.8, 11.39, 6.15], [1.79, 7.02, 7.0], [3.6, 9.46, 7.88], [2.7, 11.87, 8.67], [2.68, 7.56, 9.52], [1.8, 9.91, 10.48], [3.56, 12.32, 11.08], [3.63, 7.95, 12.15], [1.78, 12.45, 13.41], [2.8, 9.92, 13.86], [3.64, 7.6, 14.96], [3.65, 11.91, 15.79], [1.84, 9.52, 16.6], [2.75, 7.09, 17.47], [2.75, 11.45, 18.29], [3.65, 9.04, 19.11], [3.65, 13.4, 19.95], [1.83, 10.97, 20.82], [2.74, 8.56, 21.6], [2.73, 12.9, 22.45], [3.63, 10.53, 23.43], [4.53, 12.81, 2.03], [4.53, 8.51, 2.88], [6.35, 10.89, 3.62], [5.42, 13.32, 4.51], [5.42, 8.98, 5.35], [4.52, 11.39, 6.17], [4.51, 7.04, 7.0], [6.34, 9.46, 7.9], [5.43, 11.86, 8.68], [5.44, 7.58, 9.52], [4.52, 9.92, 10.52], [6.32, 12.3, 11.08], [6.4, 7.95, 12.12], [4.51, 12.43, 13.41], [5.49, 9.94, 13.85], [6.38, 7.61, 14.95], [6.38, 11.92, 15.78], [4.55, 9.53, 16.55], [5.47, 7.1, 17.46], [5.47, 11.45, 18.28], [6.37, 9.04, 19.1], [6.37, 13.4, 19.95], [4.56, 10.97, 20.82], [5.46, 8.56, 21.59], [5.46, 12.9, 22.46], [6.36, 10.53, 23.42], [-2.82, 9.93, 14.22], [-1.45, 10.39, 12.28]]}, "notes_on_the_results": {"doubts": ["For Ti as an interstitial, or on a site beside an interstitial Mo atom, at the boundary: its highest hop along [1-45] moves 3 atoms at once, by 7.5 Å in all, in a cell only 9.3 Å wide, so its barrier may depend on that width."]}, "run_times": ["search for forms and paths on the learned potential PET-MAD, 30 runs (127 to 151 atoms): 3 to 3,904 s each on 8 vCPUs (AMD EPYC, Intel Xeon).", "search for forms and paths on the learned potential PET-MAD, 2 runs (149 to 151 atoms): 2,670 to 2,833 s each on 16 vCPUs (AMD EPYC).", "force constants on the learned potential PET-MAD, from which DFT's optimiser starts, 30 runs (149 to 151 atoms): 31 to 236 s each on 8 vCPUs (AMD EPYC, Intel Xeon).", "r²SCAN relaxations of forms, paths and saddles in our DFT code, 35 runs (149 to 151 atoms): 12 to 181 s each on one H100.", "r²SCAN single point, with a search for lower electronic states, in our DFT code, 28 runs (127 to 151 atoms): 36 to 53 s each on one H100.", "PBEsol stresses of the perfect crystal, for its lattice, in our DFT code (1 atoms): 5 s on 16 vCPUs (AMD EPYC).", "PBEsol single point, with a search for lower electronic states, in our DFT code, 13 runs (149 to 151 atoms): 21 to 35 s each on one H100.", "RPBE stresses of the perfect crystal, for its lattice, in our DFT code (1 atoms): 4 s on 16 vCPUs (AMD EPYC).", "RPBE single point, with a search for lower electronic states, in our DFT code, 13 runs (149 to 151 atoms): 22 to 41 s each on one H100.", "r²SCAN single point, with a search for lower electronic states, in our DFT code, 2 runs (128 to 150 atoms): 265 to 811 s each on 16 vCPUs (AMD EPYC).", "r²SCAN relaxations of forms, paths and saddles in our DFT code, 8 runs (127 to 128 atoms): 226 to 912 s each on 8 vCPUs (AMD EPYC).", "r²SCAN single point, with a search for lower electronic states, in our DFT code, 6 runs (127 to 128 atoms): 33 to 42 s each on one H200.", "PBEsol single point, with a search for lower electronic states, in our DFT code (128 atoms): 35 s on one H200.", "RPBE single point, with a search for lower electronic states, in our DFT code (128 atoms): 23 s on one H200.", "PBEsol single point, with a search for lower electronic states, in our DFT code, 4 runs (127 to 128 atoms): 105 to 200 s each on 16 vCPUs (AMD EPYC).", "RPBE single point, with a search for lower electronic states, in our DFT code, 4 runs (127 to 128 atoms): 136 to 144 s each on 16 vCPUs (AMD EPYC)."]}